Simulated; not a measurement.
{"formula": "C3H4LiN7O", "space_group": "P-1", "property": "band gap", "method": {"name": "HSE06, without phonons or spin–orbit coupling, but for the values that name the coupling", "program": "dft"}, "notes": ["HSE06's band edges were sought on its k-mesh, at points where the ground state's bands lie at or near their edges, and where its own levels pointed to a narrower gap. So a place that symmetry doesn't fix is usually taken from those bands, and is only rough.", "Coordinates of k are in the reciprocal axes of the conventional cell."], "values": {"band_gap_eV": 4.96, "gap_type": "indirect", "valence_top_at": "zone-boundary point k = (0, 0.5, 0)", "conduction_bottom_at": "zone-boundary point k = (0.5, −0.5, 0.5)", "least_direct_gap_eV": 5.75, "least_direct_gap_at": "near k = (0.16, −0.3, 0.54)", "band_gap_with_spin_orbit_eV": 4.96}, "structure": {"cell": {"a": 3.385, "b": 9.813, "c": 10.438, "alpha": 115.7, "beta": 89.79, "gamma": 99.26}, "sites": [["Li", "2i", 0.0112, 0.3208, 0.0007], ["C", "2i", 0.0815, 0.7614, 0.3146], ["C", "2i", 0.2056, 0.5496, 0.3126], ["C", "2i", 0.2854, 0.7755, 0.5478], ["O", "2i", 0.4545, 0.2152, 0.0009], ["N", "2i", 0.0266, 0.6554, 0.1828], ["N", "2i", 0.1058, 0.5213, 0.1815], ["N", "2i", 0.1945, 0.6998, 0.4006], ["N", "2i", 0.2611, 0.9222, 0.6256], ["N", "2i", 0.37, 0.9456, 0.7574], ["N", "2i", 0.4025, 0.707, 0.6227], ["N", "2i", 0.4531, 0.8191, 0.7557], ["H", "2i", 0.0414, 0.8796, 0.3529], ["H", "2i", 0.29, 0.4699, 0.3493], ["H", "2i", 0.4156, 0.114, 0.9153], ["H", "2i", 0.4645, 0.1954, 0.0865]], "relaxed_in": "r²SCAN+rVV10", "starting_structure": "a measured one from the Crystallography Open Database"}, "ground_state": {"method": "r²SCAN+rVV10", "program": "dft", "energy_above_hull_meV_per_atom": 234, "band_gap_eV": 4.05, "magnetic_order": "none"}, "notes_on_the_results": {"notes": ["Spin–orbit coupling doesn't change the gap in r²SCAN on this structure, and so is taken not to change HSE06's."], "on_the_method": {"known_error": "In our tests on crystals other than halides to which it gave 4 to 6 eV, HSE06 missed 14 measured band gaps by 0.4 eV on average, nearly always too narrow, and 28 edges of absorption by as much, either way."}}, "run_times": {"this_property": ["HSE06 single point with band energies (32 atoms, 20 k-points, bands at 5 k-points): 31 s on 16 vCPUs (AMD EPYC).", "r²SCAN single point, 2 runs (32 atoms): 6 s (40 k-points) and 14 s (144 k-points) on 16 vCPUs (AMD EPYC).", "r²SCAN single point with band energies, 2 runs (32 atoms, 40 k-points): 8 s (bands at 29 k-points) and 16 s (bands at 101 k-points) on 16 vCPUs (AMD EPYC).", "r²SCAN+SOC single point with band energies (32 atoms, 40 k-points, with a search for the band edges over many further k-points): 18 s on 16 vCPUs (AMD EPYC).", "Together these used 25 vCPU-minutes.", "Of these, the runs added for a study of the band edges with spin–orbit coupling (methods run: r²SCAN, r²SCAN+SOC) used 17 vCPU-minutes.", "A calculation may also rest on runs that weren't added for it."]}}